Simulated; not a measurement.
{"formula": "NbBi2", "space_group": "I4/mcm", "property": "orbital make-up of the electronic states", "method": {"name": "r²SCAN+rVV10, with Löwdin's projections of the states", "program": "our DFT code", "known_error": "In our tests on 61 crystals, our DFT code and VASP agreed within 0.05 eV on a centre and 1 point on a share nine times in ten, but another choice of orbitals often changes a share by 10 to 60% of itself, and typically moves a centre by 0.1 eV, or by 0.3 for an early metal's d and 0.7 for a metal's p."}, "notes": ["Our DFT code projects the states on free atoms' orbitals, made orthogonal by Löwdin's method, and our own script averages over energy, so counts and shares are approximate.", "A shell's centre is the mean energy of the middle 80% of its filled states, over all its element's atoms, and its marks are the means around their 10% and 90% points. Its count includes its share of the bonds, so a formally empty shell has one too.", "Energies are from the Fermi level, and states are counted down to −17 eV. A shell may have gaps between its marks, so its centre is a mean and needn't be a level. Weight in a distant band can pull a mark far out, and the centre too.", "Densities of states are of both spins, and are converged to about 5%, except beside narrow peaks and in dips. Those at the Fermi level are averaged over about 0.1 eV, so beside a steep edge they take in its tail.", "The rest of the states lies in shells that aren't named, such as most elements' outer s, or in no orbital, as between the atoms. Most metals' empty p shells aren't projected on, so their neighbours' counts and shares take in part of that weight.", "These states are calculated without spin–orbit coupling, which would split Bi 6p."], "caution": "The crystal's structure or ground state is in some doubt; see the notes after the results.", "structure": {"cell": {"a": 7.016, "c": 5.936}, "sites": [["Nb", "4a", 0, 0, 0.25], ["Bi", "8h", 0.1557, 0.6557, 0]], "relaxed_in": "r²SCAN+rVV10", "starting_structure": "a calculated one from the Alexandria database"}, "values": {"filled_shells": {"Nb 4d": {"electrons_per_atom": 4.4, "centre_eV": -2.32, "lower_mark_eV": -6.1, "upper_mark_eV": -0.4}, "Bi 6s": {"electrons_per_atom": 1.7, "centre_eV": -11.38, "lower_mark_eV": -13.0, "upper_mark_eV": -7.2}, "Bi 6p": {"electrons_per_atom": 3.2, "centre_eV": -3.37, "lower_mark_eV": -6.7, "upper_mark_eV": -1.1}}, "states_at_the_fermi_level_per_eV_per_atom": 0.68, "mean_states_per_eV_per_atom_in_ranges_from_the_fermi_level": {"−1.5 to 0 eV": 0.49, "−0.3 to 0 eV": 0.74, "0 to 0.3 eV": 0.78, "0 to 1.5 eV": 0.81}, "shares_at_the_fermi_level_percent": {"Nb 4d": 63, "Bi 6p": 25, "Bi 6s": 7, "the rest": 5}, "states_at_the_fermi_level_per_eV_per_atom_of_its_element": {"Nb 4d": 1.29, "Bi 6s": 0.073, "Bi 6p": 0.26}}, "ground_state": {"method": "r²SCAN+rVV10", "program": "our DFT code", "energy_above_hull_meV_per_atom": 88, "magnetic_order": "none"}, "notes_on_the_results": {"notes": ["Within 1.5 eV of the Fermi level the density of states, per eV and atom and averaged over about 0.1 eV, is highest (0.95) at +0.95 eV. Within 1.5 eV of the Fermi level it is lowest (0.24) at −0.75 eV.", "The remaining notes are on the crystal's structure and ground state.", "Another structure of this formula, one built by analogy with a form of NbSb₂, in space group C2/m, lies 44 meV per atom below the crystal."]}, "run_times": {"this_property": ["Our DFT code, r²SCAN+rVV10 single point with density of states (6 atoms, 8×8×8 k-mesh, 15×15×15 k-mesh for the density of states): 18 s on 16 vCPUs (Intel Xeon)."]}}